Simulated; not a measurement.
{"formula": "Lu2ZrO5", "space_group": "Cmcm", "property": "point defect", "of": {"defect": "Mg on Lu's site"}, "method": {"name": "r²SCAN supercell at one k-point, searched from several starting structures in PBEsol, corrected for its size, and set against HSE06's band edges", "program": "VASP 6.6.1, with our DFT code for the band edges and the permittivity, and pydefect 0.10.1 for the correction", "known_error": "Twenty-four acceptors' levels were 0.26 eV from measured ones on average, and mostly too deep; formation energies were 0.5 eV off for Schottky and Frenkel pairs, nearly all in halides, and a like calculation of neutral oxygen vacancies was 0.8 eV off."}, "notes": ["Charges from +3 to −1 were calculated, in a supercell of 80 atoms whose images lie 10.8 Å apart. There, at one mean-value k-point, away from Γ, VASP relaxed 15 defect structures with PBEsol, and then, with r²SCAN, the best at each charge that the defect held. A relaxation stops, often at its first step in the second functional, once it is predicted to gain under 4 meV more in the first or 8 meV in the second, and that gain is counted. One that runs out of steps may have up to 50 meV left. The size correction (after Kumagai and Oba) uses a static permittivity of 9.3 to 15.4 by axis.", "Only the nearest neighbours are listed, so longer bonds may be left out.", "The remaining notes are on the crystal's structure and ground state.", "The gap in r²SCAN is typically 20 to 30% too narrow, by our tests."], "caution": "Some of these results are doubtful; see the notes after them.", "values": {"stable_charges": null, "transition_levels": null, "formation_energy_with_fermi_level_at_valence_band_top_eV": null, "formation_energy_with_fermi_level_in_mid_gap_eV": null}, "structure": {"cell": {"a": 4.059, "b": 10.937, "c": 10.772}, "sites": [["Lu", "8f", 0, 0.1397, 0.0641], ["Zr", "4c", 0, 0.8201, 0.25], ["O", "4c", 0, 0.2556, 0.25], ["O", "8f", 0, 0.0481, 0.6182], ["O", "8f", 0, 0.2948, 0.5828]], "relaxed_in": "r²SCAN", "starting_structure": "a calculated one, made by putting other elements into a structure from the Materials Project or the Crystallography Open Database and relaxing it with the learned potential PET-OMat"}, "ground_state": {"method": "r²SCAN", "program": "our DFT code", "energy_above_hull_meV_per_atom": 37, "magnetic_order": "none"}, "notes_on_the_results": {"notes": ["The band edges are HSE06's, by our DFT code, 5.8 eV apart. Aligned by the mean electrostatic potential, HSE06's valence-band top lies 0.92 eV below r²SCAN's, and its conduction-band bottom 0.33 eV above r²SCAN's, whose gap is 4.55 eV with the supercell's settings. Unless it is said below, a deep level stays put while those edges move, so its depth changes by that edge's shift.", "The defect's levels aren't settled, since r²SCAN puts Lu's 4f levels so high that they make much of the valence-band top, and would take a hole that belongs elsewhere.", "What follows is what came out all the same, and none of it is settled. As the Fermi level rises through the gap, the defect's charge goes from +2 to 0, then −1. (+2/0) isn't settled: it comes out 0.66 eV above the valence-band top and 5.14 eV below the conduction-band bottom, but would move towards the trapped hole's level by as much as that one is too deep, divided by its change of charge. The crossing (+2/−1) doesn't depend on that, and lies 0.80 eV above the valence-band top. (0/−1) lies 1.08 eV above the valence-band top and 4.71 eV below the conduction-band bottom: its hole traps itself on a single O (one with 1 Lu, 1 Mg and 1 Zr neighbours). That comes from the closed shell's own orbital, counted from the band edge, which avoids the self-interaction that spreads such a carrier. This level moves with that edge, so HSE06's shift is no part of its depth.", "At a charge of −1, it has 6 O at 2.06 to 2.47 Å, where Lu had 6 O at 2.13 to 2.37 Å. At a charge of +2, with one unpaired electron and 68% of the atoms' spin on two O, it has 5 O at 1.97 to 2.03 Å, where Lu had 6 O at 2.13 to 2.37 Å (of which 1 O is now 2.76 Å away), and lies 0.6 Å off the site, and one O atom has moved 1.5 Å off its site, and two O have formed a bond of 1.39 Å. At a charge of 0 the defect has the trapped hole. 62% of its orbital is on one O, with 19% on another O nearby. The first O's bond to Zr, of 1.99 Å, lengthens by 0.07 Å, its bond to Mg, of 2.10 Å, lengthens by 0.72 Å, and its bond to Lu, of 2.11 Å, lengthens by 0.05 Å. The O moves 0.51 Å relative to those neighbours.", "Formation energy, not settled: 0.11 eV with the Fermi level in mid-gap (0.61 eV at the valence-band top and −2.79 eV at the conduction-band bottom), under the conditions of growth that favour the defect most, with chemical potentials, counted from the elements at 0 K, of −4.85 eV for Mg and −8.00 eV for Lu, in equilibrium with O₂ gas at 1000 K and 1 bar, solid Lu₂O₃ from the Materials Project and solid MgO from the Materials Project. Where the energy is below zero, the defect would form until it had moved the Fermi level. These energies put the crystal 37 meV per atom above its competing phases of other formulas, so it is taken as level with them, which narrows the chemical potentials' range or fixes them.", "At a charge of 0 the defect can capture an electron from the conduction-band bottom, which frees 4.71 eV. Its luminescence isn't settled, since its levels aren't, so these numbers are only for information. The atoms then move, by 3.8 amu^½ Å in mass-weighted distance, and give 1.54 eV to phonons, so the emission peaks at 3.18 eV. Of that relaxation, 0.33 eV is the correction for the cell's size, mostly for the ions' polarisation beyond it. The motion and its forces are only those within the cell. By the forces that set off that motion, the phonons' mean energy is 46 meV, and so the Huang–Rhys factor is 33. That makes the band 0.63 eV wide at half its height in the cold, and 0.74 eV at 300 K. The two states' parabolas cross 1.6 eV up, which is the classical barrier to capture without light. Any error in HSE06's gap passes into these energies."]}, "run_times": {"this_property": ["Our DFT code, r²SCAN single point (16 atoms, 48 k-points): 6 s on 4 vCPUs (AMD EPYC 9R45).", "Our DFT code, HSE06 single point with band energies (16 atoms, 24 k-points, bands at 3 k-points): 78 s on 16 vCPUs (AMD EPYC).", "Our DFT code, r²SCAN single point with band energies (16 atoms, 96 k-points, bands at 4 k-points): 17 s on 4 vCPUs (AMD EPYC).", "Our DFT code, r²SCAN DFPT Γ-point phonons, permittivity and Born charges with their ground state (16 atoms, 48 k-points, further k-points of its own for the field's response): 3.4 min on 4 vCPUs (Intel Xeon Platinum 8488C).", "pydefect, finite-size charge corrections, 23 runs: 3 to 4 s each on 4 vCPUs (AMD EPYC), summing to 70 s.", "Its runs, timed or not, include those on the perfect crystal, and any on an element, but not those behind its hull of competing phases."]}}